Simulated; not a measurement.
{"formula": "Mn4Ni15Sb", "space_group": "P4/mmm", "property": "Mössbauer parameters", "of": {"nucleus": "121Sb"}, "method": {"name": "r²SCAN", "program": "dft", "known_error": "In our tests its isomer shifts missed 16 measured ones by 0.5 mm/s on average, and its quadrupole couplings missed 83 measured ones of various elements, three of them Sb's, by 10% in the median."}, "notes": ["The parameters are for atoms at rest. Velocities are for the γ ray of 37.13 keV. The coupling is eQVzz, for the ground level's tabulated quadrupole moment Q of −543 mb (Stone, IAEA, INDC(NDS)-0833, 2021).", "The hyperfine field rests on the calculated magnetic order, leaves out its orbital and dipolar parts, and isn't given as a value. At Sb in Pd₂MnSb it was 15% too large (Phys. Rev. C 13, OSTI 7362589).", "The isomer shift is against InSb, from the density at the nucleus by a straight line that is fitted to the measured shifts of 16 sites. In our tests that line put InSb itself at +0.47 mm/s, and not at zero. How well it ranks similar crystals hasn't been tested.", "Spin–orbit coupling is left out, which can move the gradients at and beside Sb. In our tests it moved some heavy elements' by next to nothing, and Bi's in Bi₂Se₃ by over half.", "The gradients are those of the magnetic state, whose order, uneven filling of the orbitals or slight distortion can give a site a gradient or an asymmetry that the structure's symmetry forbids.", "The remaining notes are on the crystal's structure and ground state.", "r²SCAN can give a metal moments that are too large, or that the real one lacks, and can choose the wrong order."], "caution": "The crystal's structure or ground state is in some doubt; see the notes after the results.", "structure": {"cell": {"a": 3.59, "c": 17.797}, "sites": [["Mn", "2g", 0, 0, 0.206], ["Mn", "2g", 0, 0, 0.4018], ["Ni", "1c", 0.5, 0.5, 0], ["Ni", "2e", 0, 0.5, 0.5], ["Ni", "2h", 0.5, 0.5, 0.2041], ["Ni", "2h", 0.5, 0.5, 0.4017], ["Ni", "4i", 0, 0.5, 0.1068], ["Ni", "4i", 0, 0.5, 0.3034], ["Sb", "1a", 0, 0, 0]], "relaxed_in": "r²SCAN", "starting_structure": "a calculated one from the Alexandria database"}, "values": {"sites": {"Sb": {"isomer_shift_mm_per_s": 2.96, "quadrupole_coupling_mm_per_s": -1.83, "Vzz_1e21_V_per_m2": 4.18, "asymmetry": 0, "Vzz_axis": "along c", "contact_hyperfine_field_T": null}}}, "ground_state": {"method": "r²SCAN", "program": "dft", "energy_above_hull_meV_per_atom": 10, "magnetic_order": "ferromagnetic", "kind_of_order_is_decided_in_this_method": false}, "notes_on_the_results": {"notes": ["At Sb the calculation gives a contact hyperfine field of +5.3 T, counted as positive along the crystal's net spin moment.", "By Löwdin's projections, Sb's valence shell holds 1.62 s and 3.68 p electrons, of which the p orbital along the axis of Vzz holds 1.23 electrons, and the two across it 1.22 each on average. These counts move charge from anions to cations, so they compare only between sites with like neighbours, and to about 0.03 electron. In our tests an imbalance of under 0.2 electron followed the gradient poorly. In a few test crystals an s electron was worth about −19 mm/s of shift, and a p electron +1.", "The remaining notes are on the crystal's structure and ground state.", "The magnetic order is undecided, since the lowest states are too close to rank with confidence."]}, "run_times": {"this_property": ["r²SCAN single point with electric field gradients, 2 runs (20 atoms, spin-polarised): 2.1 min (392 k-points) and 3.9 min (800 k-points) on 16 vCPUs (Intel Xeon).", "r²SCAN single point (20 atoms, 968 k-points, spin-polarised): 2.3 min on 16 vCPUs (AMD EPYC).", "Together these used 2.2 vCPU-hours."]}}